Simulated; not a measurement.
{"material": "amorphous SrTiO₃", "defect": "H in place of O", "method": "These results are calculated by density functional theory, in the hybrid HSE06 unless a key names another functional. The film is modelled by 6 periodic cells, with no surface, which were chosen from 8 for a low energy and a wide gap. First the learned potential PET-MAD-S 1.6 quenched them from the melt at about 60 K/ps, with springs to keep hot anions from pairing. r²SCAN then aged each by keeping whichever of over 100 local disturbances lowered it, and r²SCAN+rVV10 relaxed it to zero stress. Plain r²SCAN then relaxed its atoms once more. Each site is a random O atom of a cell. The film only relaxes about the defect, and isn't melted or annealed with it, so an impurity that was there during growth may be bonded otherwise. Our plane-wave PAW DFT code relaxed each charge at fixed volume and spin, first in r²SCAN (500 eV) from distorted starts and from the neighbouring charges' structures, and then in HSE06 (450 eV) from the best of those, at Γ. Spin–orbit coupling and zero-point motion are left out. Charged cells have Kumagai and Oba's correction, and vertical levels that of Gake et al., both in our own code, with the film's dielectric constants from perturbation theory in r²SCAN, at Γ in one to three of its cells.", "known_error": "In our tests, mostly on vacancies, H and main-group guests in oxides and nitrides, a site's thermodynamic level in HSE06 moved by 0.05 eV in VASP at the same structures (root mean square), by 0.2 in a cell four times as large, and by 0.2 with 60% more starts, which moved a mean of six sites by 0.1. Most hardly moved, and a few by 1 eV or more. Those starts moved HSE06's vertical levels by 0.4 eV, and formation energies in both HSE06 and r²SCAN by 0.2, apart from two sites in Si₃N₄. Where we compared them, HSE06's gaps of such cells lay from about 1.5 eV under measured ones (SiO₂ and AlN) to about 1 over (Nb₂O₅), so whether a level near an edge is in a real film's gap isn't settled.", "check_against_measurements": "In HSE06, eleven vertical levels in amorphous oxides were 0.9 eV from measured absorption, photoemission and detrapping energies (root mean square), which misses our bar of 0.6, though an absorption also has the attraction that these leave out. The error in a change was 1.2 eV, against 2.1 for predicting none. HSE06's thermodynamic levels in two silicate glasses failed against redox potentials in melts: under 80% of pairs were in order, and changes were worse than predicting none. A melt compensates each charge and these cells don't, and the errors follow the defect's charge, by about 1 eV for each unit.", "definitions": "A level is the Fermi level at which two relaxed charges are equal in energy, whatever barrier lies between them. A vertical level keeps the atoms of its first charge, and has no attraction between electron and hole. Each method's edges are its own highest filled and lowest empty levels of the same cell with nothing added. They can be tail states, and they and the film's own traps can lie on the miscoordinated atoms that a fast quench leaves. U is the level at which a charge gains an electron less that at which it loses one. It is given only at sites where every carrier is on or beside the defect, so its mean needn't be the difference of the mean levels. A carrier counts as spread if under about half of it lies in a sphere of 15 atoms' volume. So small a cell can't hold a shallow, hydrogen-like state. A state with no unpaired electron is spin-restricted. Each method has its own state of each charge, which is the lowest that it found, except that one with a spread carrier has to be 0.7 eV lower to count, and one with a carrier trapped elsewhere 0.5 eV. Charges that weren't tried can be lower, as the film itself can trap further carriers. A bond is any contact within 0.45 Å of the covalent radii's sum that no third atom bridges at over 80°. Formation energies have the Fermi level at the method's own valence edge, and exchange atoms with H₂ molecules and O₂ molecules. They leave out what the glass itself gained, where undoing the defect shows a gain. An atom's spin or share is that in its Voronoi cell.", "charges_tried": ["+1", "0", "−1"], "site": "5 of 6", "place_angstrom": [1.6, 5.86, 6.23], "bonds_of_the_O_that_was_there_in_r2scan": "Ti at 1.73, Sr at 2.44, Sr at 2.53 Å", "the_host_cells_atoms_by_number_of_bonds_in_r2scan": {"O": {"3": 14, "4": 40, "5": 9}, "Sr": {"4": 1, "6": 6, "7": 7, "8": 6, "9": 1}, "Ti": {"4": 6, "5": 13, "6": 2}}, "structure_before_relaxing_made_from_the_r2scan_host": {"lattice_angstrom": [[11.443, -0.013, 0.258], [-0.013, 11.755, 0.072], [0.257, 0.072, 11.609]], "positions_angstrom": {"O1": [4.34, 10.7, 6.06], "O2": [10.45, 4.38, 7.24], "O3": [7.35, 6.31, 5.52], "O4": [7.65, 3.07, 11.07], "O5": [8.43, 11.63, 3.08], "O6": [7.94, 4.73, 8.48], "O7": [0.7, 8.06, 2.17], "O8": [5.87, 0.9, 9.44], "O9": [5.64, 9.7, 1.68], "O10": [1.73, 10.76, 7.33], "O11": [8.86, 8.79, 3.14], "O12": [4.1, 3.38, 1.82], "O13": [6.1, 6.74, 1.42], "O14": [4.25, 10.27, 8.9], "O15": [2.01, 8.02, 4.52], "O16": [1.62, 9.99, 0.01], "O17": [11.07, 3.3, 2.22], "O18": [4.12, 8.38, 11.64], "O19": [3.61, 1.68, 7.8], "O20": [8.29, 1.1, 8.62], "O21": [6.29, 0.63, 0.4], "O22": [1.92, 2.21, 3.44], "O23": [10.92, 5.05, 10.88], "O24": [8.32, 4.06, 1.99], "O25": [9.1, 7.48, 9.55], "O26": [6.93, 8.7, 7.88], "O27": [6.78, 1.25, 5.83], "O28": [1.42, 7.29, 11.26], "O29": [10.83, 2.08, 9.35], "O30": [1.5, 4.2, 8.92], "O31": [3.28, 1.31, 10.6], "O32": [2.77, 9.96, 2.52], "O33": [6.41, 3.87, 4.33], "O34": [11.38, 11.18, 10.35], "O35": [10.83, 11.77, 7.63], "O36": [3.12, 6.99, 1.96], "O37": [9.72, 2.62, 4.62], "O38": [10.05, 9.52, 0.48], "O39": [3.29, 8.16, 7.22], "O40": [9.75, 6.94, 1.4], "O41": [9.05, 0.6, 10.99], "O42": [6.82, 9.38, 10.59], "O43": [9.16, 10.25, 9.05], "O44": [3.76, 3.14, 5.32], "O45": [4.75, 3.79, 9.49], "O46": [4.45, 5.95, 5.08], "O47": [1.23, 6.91, 8.7], "O48": [-0.01, 8.61, 6.85], "O49": [5.95, 3.65, 6.85], "O50": [1.03, 10.86, 4.77], "O51": [1.07, 2.55, 6.78], "O52": [9.89, 10.51, 5.44], "O53": [0.07, 0.87, 0.72], "O54": [2.14, 4.75, 11.5], "O55": [11.34, 10.33, 2.57], "O56": [6.95, 10.01, 5.02], "O57": [4.85, 1.55, 3.76], "O58": [4.7, 8.03, 3.62], "O59": [6.16, 5.99, 10.2], "O60": [2.41, 4.99, 3.53], "O61": [5.42, 6.05, 7.55], "O62": [10.15, 5.37, 3.9], "Sr63": [5.04, 10.84, 3.7], "Sr64": [5.62, 8.16, 5.9], "Sr65": [10.92, 0.76, 3.5], "Sr66": [7.92, 6.43, 3.09], "Sr67": [4.25, 5.22, 0.27], "Sr68": [1.53, 0.77, 8.87], "Sr69": [3.31, 4.34, 7.3], "Sr70": [9.17, 6.46, 7.28], "Sr71": [0.46, 4.13, 4.95], "Sr72": [6.42, 2.5, 1.97], "Sr73": [8.48, 2.77, 6.85], "Sr74": [2.6, 0.95, 5.59], "Sr75": [4.97, 7.93, 9.34], "Sr76": [6.53, 11.28, 7.51], "Sr77": [7.78, 10.48, 0.9], "Sr78": [8.44, 5.74, 11.17], "Sr79": [11.22, 8.72, 9.87], "Sr80": [4.69, 10.92, 11.26], "Sr81": [1.95, 2.4, 0.84], "Sr82": [0.48, 5.67, 1.74], "Sr83": [10.16, 2.73, 11.69], "Ti84": [7.4, 1.41, 10.54], "Ti85": [1.54, 7.42, 6.98], "Ti86": [4.41, 1.97, 9.35], "Ti87": [3.33, 3.31, 3.5], "Ti88": [9.64, 3.79, 3.23], "Ti89": [9.81, 0.26, 9.21], "Ti90": [7.98, 8.91, 9.33], "Ti91": [11.54, 3.4, 8.27], "Ti92": [1.34, 9.54, 3.39], "Ti93": [11.37, 10.42, 6.56], "Ti94": [3.36, 10.01, 7.39], "Ti95": [6.2, 4.89, 8.77], "Ti96": [5.63, 2.43, 5.22], "Ti97": [8.51, 10.29, 4.24], "Ti98": [2.12, 8.31, 0.69], "Ti99": [4.94, 8.05, 1.75], "Ti100": [3.2, 6.8, 3.87], "Ti101": [0.03, 10.91, 0.3], "Ti102": [1.11, 5.52, 10.19], "Ti103": [10.31, 8.51, 1.99], "Ti104": [5.98, 5.17, 5.72], "H105": [1.6, 5.86, 6.23]}}, "gap_in_hse06_ev": 4.97, "gap_in_r2scan_ev": 3.64, "levels": [{"charges": "+1/0", "above_valence_edge_in_hse06_ev": 3.76, "below_conduction_edge_in_hse06_ev": 1.2, "above_valence_edge_in_r2scan_ev": 3.22, "notes_on_hse06": ["Here the spin changes on the atoms beside the H, and hardly on the H itself."]}, {"charges": "0/−1", "above_valence_edge_in_hse06_ev": 4.23, "below_conduction_edge_in_hse06_ev": 0.73, "above_valence_edge_in_r2scan_ev": 3.81, "notes_on_hse06": ["Here a carrier lies mainly on the film's atoms beyond the defect's first neighbours at charge −1, in a trap that the film has anyway or that the defect made."]}], "vertical_levels": [{"from_charge": "+1", "to_charge": "0", "above_valence_edge_in_hse06_ev": 4.8, "below_conduction_edge_in_hse06_ev": 0.17}, {"from_charge": "0", "to_charge": "+1", "above_valence_edge_in_hse06_ev": 2.52, "below_conduction_edge_in_hse06_ev": 2.44}], "states_in_hse06": [{"charge": "+1", "unpaired_electrons": 0, "lowest_of_the_charges_tried_at_fermi_levels": "below 3.76 eV", "formation_energy_in_hse06_ev": 0.8, "formation_energy_in_r2scan_ev": 1.7, "correction_included_in_hse06_ev": 0.06, "bonds_of_the_added_H": "Ti at 1.77, Sr at 2.51, Sr at 2.63 Å", "unpaired_electrons_tried_in_either_method": [0], "starts": {"HSE06": 1, "r²SCAN": 8}, "largest_force_ev_per_angstrom": 0.026, "relaxed_positions_of_atoms_that_moved_over_0.15_angstrom": {"O15": [1.94, 7.9, 4.65], "O47": [1.25, 6.86, 8.52]}}, {"charge": "0", "unpaired_electrons": 1, "carriers": "on or beside the defect", "lowest_of_the_charges_tried_at_fermi_levels": "above 3.76 eV and below 4.23 eV", "formation_energy_in_hse06_ev": 4.57, "formation_energy_in_r2scan_ev": 4.92, "bonds_of_the_added_H": "Ti at 1.82, Sr at 2.48, Sr at 2.49 Å", "atoms_with_most_spin": [{"atom": "Ti85", "spin": 0.81, "from_the_added_atom_angstrom": 1.8, "bonds": "H at 1.82, O at 1.83, O at 2.00, O at 2.01, O at 2.40 Å"}], "unpaired_electrons_tried_in_either_method": [1], "starts": {"HSE06": 2, "r²SCAN": 12}, "largest_force_ev_per_angstrom": 0.039, "relaxed_positions_of_atoms_that_moved_over_0.15_angstrom": {"O1": [4.49, 10.74, 6.09], "O5": [8.2, 11.45, 3.14], "O9": [5.58, 9.81, 1.82], "O11": [8.96, 8.66, 3.28], "O13": [6.02, 6.86, 1.56], "O15": [1.89, 7.9, 4.59], "O32": [2.65, 9.7, 2.38], "O43": [9.02, 10.32, 9.06], "O52": [10.04, 10.72, 5.35], "O56": [7.18, 9.92, 5.25], "O57": [4.9, 1.69, 3.66], "Sr63": [5.6, 11.14, 3.86], "Sr67": [4.19, 5.38, 0.34], "Sr72": [6.34, 2.64, 1.83], "Ti97": [8.64, 10.2, 4.31], "Ti99": [4.86, 8.17, 1.88]}}, {"charge": "−1", "unpaired_electrons": 2, "carriers": "some trapped elsewhere in the film", "lowest_of_the_charges_tried_at_fermi_levels": "above 4.23 eV", "formation_energy_in_hse06_ev": 8.8, "formation_energy_in_r2scan_ev": 8.74, "correction_included_in_hse06_ev": 0.15, "bonds_of_the_added_H": "Ti at 1.82, Sr at 2.47, Sr at 2.49 Å", "atoms_with_most_spin": [{"atom": "Ti98", "spin": 0.83, "from_the_added_atom_angstrom": 6.0, "bonds": "O at 1.88, O at 2.00, O at 2.02, O at 2.14, O at 2.18, O at 2.20 Å"}, {"atom": "Ti85", "spin": 0.8, "from_the_added_atom_angstrom": 1.8, "bonds": "O at 1.80, H at 1.82, O at 2.01, O at 2.03, O at 2.37 Å"}], "other_minima": [{"uncorrected_energy_over_this_in_hse06_ev": 0.58, "unpaired_electrons": 0, "carriers": "on or beside the defect"}], "unpaired_electrons_tried_in_either_method": [0, 2], "starts": {"HSE06": 2, "r²SCAN": 19}, "largest_force_ev_per_angstrom": 0.028, "relaxed_positions_of_atoms_that_moved_over_0.15_angstrom": {"O1": [4.48, 10.76, 6.12], "O5": [8.13, 11.45, 3.12], "O7": [0.57, 7.99, 2.21], "O9": [5.58, 9.8, 1.82], "O11": [8.94, 8.66, 3.3], "O13": [6.05, 6.85, 1.57], "O14": [4.07, 10.29, 9.01], "O15": [1.91, 7.92, 4.58], "O16": [1.44, 10.01, -0.14], "O20": [8.36, 1.27, 8.61], "O26": [6.77, 8.73, 8.0], "O28": [1.27, 7.23, 11.16], "O29": [10.97, 2.03, 9.38], "O32": [2.61, 9.75, 2.35], "O34": [11.18, 11.14, 10.34], "O43": [8.87, 10.41, 8.96], "O47": [1.06, 6.86, 8.5], "O48": [-0.11, 8.76, 6.74], "O52": [10.02, 10.78, 5.31], "O56": [7.17, 9.94, 5.26], "O57": [4.93, 1.7, 3.64], "Sr63": [5.56, 11.12, 3.86], "Sr65": [11.08, 0.76, 3.5], "Sr67": [4.16, 5.38, 0.33], "Sr68": [1.59, 0.55, 9.04], "Sr72": [6.34, 2.64, 1.81], "Sr76": [6.72, 11.32, 7.49], "Ti85": [1.47, 7.52, 6.87], "Ti99": [4.88, 8.14, 1.87]}}]}